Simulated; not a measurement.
{"formula": "Hf3Co2Ru", "space_group": "P4/mmm", "property": "magnetic ground state among collinear orders", "method": {"name": "r²SCAN", "program": "dft", "known_error": "On metals of V to Ni other than oxides and halides in our tests, it told rightly whether a magnet has a net moment or is an antiferromagnet in 82 of 96, made strong magnets' net moments 14% too large on average, and gave moments to 13 of 22 that have no magnetic order. Its competing phases and elements may have used any of our builds. Put on one zero, their energies agreed within 0.13 meV per atom in nine of ten, but about one magnetic run in fifty ended in another state."}, "notes": ["The moments are spins alone, and a site's is that within a sphere whose radius is about 0.4 of its atom's shortest bond.", "A label such as Hf1 counts that element's sites, in the structure's order.", "The values with spin–orbit coupling rest on a further run, with no atom moved and the spins started along c. All the others leave it out.", "The polarisation is averaged over about 0.1 eV.", "Moments that are too large can reverse the polarisation's sign, as they do in iron.", "r²SCAN puts the magnetic metals Cr, Fe and Co too low in energy beside many of their compounds, so one that has been made can seem unstable, most of all where that element is among its competing phases.", "In our tests r²SCAN made most magnetic metals' net moments too large, a few by over half. A weak moment can be several times too large, and even a large one may not be real."], "caution": "Some of these results are doubtful; see the notes after them.", "structure": {"cell": {"a": 3.187, "c": 9.604}, "sites": [["Hf", "1a", 0, 0, 0], ["Hf", "2g", 0, 0, 0.3297], ["Co", "2h", 0.5, 0.5, 0.1661], ["Ru", "1d", 0.5, 0.5, 0.5]], "relaxed_in": "r²SCAN", "starting_structure": "a calculated one from the Alexandria database"}, "values": {"magnetic_order": "ferromagnetic", "kind_of_order_is_decided_in_this_method": true, "net_moment_μB_per_formula_unit": 2.01, "magnetisation_T": 0.24, "site_moments_μB": {"Hf1": -0.16, "Hf2": -0.09, "Co": 1.45}, "spin_polarisation_at_fermi_level_percent": 54, "with_spin_orbit": {"sizes_of_spin_moments_μB": {"Hf": 0.12, "Co": 1.46}, "net_spin_moment_μB_per_formula_unit": 1.98}, "without_it_on_the_same_k_points": {"sizes_of_spin_moments_μB": {"Hf": 0.12, "Co": 1.46}, "net_spin_moment_μB_per_formula_unit": 1.96}, "list_of_orders": [{"order": "parallel spins", "energy_meV_per_magnetic_atom": 0}, {"order": "spins opposed in none of the Co–Co pairs at 3.19 Å, none at 4.51 Å and all at 6.42 Å", "energy_meV_per_magnetic_atom": 14.8}, {"order": "spins opposed in 1/5 of the Co–Co pairs at 3.19 Å, 3/8 at 4.51 Å and none at 6.42 Å", "energy_meV_per_magnetic_atom": 38}, {"order": "spins opposed in 1/5 of the Co–Co pairs at 3.19 Å, half at 4.51 Å and none at 6.42 Å", "energy_meV_per_magnetic_atom": 74}, {"order": "spins opposed in all of the Co–Co pairs at 3.19 Å, none at 4.51 Å and none at 6.42 Å", "energy_meV_per_magnetic_atom": 156}]}, "ground_state": {"method": "r²SCAN", "program": "dft", "energy_above_hull_meV_per_atom": 11}, "notes_on_the_results": {"notes": ["By their coarse meshes of k-points, the list's energies can be several meV off.", "This is the lowest state found from 14 collinear starts. The list's distances and energies, per Co, are from rougher runs with fewer k-points, on the structure relaxed from parallel spins. With the two compared states relaxed and with the full k-points, the best other state lies 13.9 meV per Co higher. The list leaves out further states, from +93 up."]}}